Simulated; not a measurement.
{"material": "amorphous Dy₀.₈Zn₀.₂O₁.₄ on InP", "family": "amorphous insulators on silicon, germanium and other cubic channels", "design": {"channel": "InP", "host": "Dy", "guest": "Zn", "share": 0.2, "nitrogen": 0}, "what": "one periodic stack of amorphous Dy₀.₈Zn₀.₂O₁.₄ and InP(001), with two interfaces", "formula": "Dy48In48Zn12O96P40", "method": "A stack is periodic, with two abrupt interfaces on InP(001), and has no native oxide, interlayer, hydrogen or fixed charge. Both of the channel's faces end in In. The insulator has just enough extra anions to take the electrons of the faces' cut bonds. The insulator was melted and quenched between the faces by the learned potential PET-MAD, with every mass set to 25 u, under restraints that keep the channel whole, its back bonds free of anions, the anions apart and the film unpolarised. Then r²SCAN relaxed it for up to about eight steps at one k-point, with the channel's inner planes held, and lined up the two sides by the potentials at their atoms. The insulator's edges are medians over 6 cells of the glass alone, which PET-MAD quenched and r²SCAN relaxed. They are from PBE0 with 1/ε∞ of exact exchange, in one snapshot of PET-MAD's zero-point and 300 K vibrations. The channel's edges are HSE06's at r²SCAN's lattice, with the valence edge raised as spin–orbit coupling raises r²SCAN's. The code is our DFT code, but for the channel's lattice and spin–orbit shift and the glass's ε∞, which are VASP's.", "check_against_measurements": {"summary": "This method failed its check, against internal photoemission from one group on 12 channels and photoemission from seven groups on silicon. Between channels, a change in the insulator's conduction edge over the channel's valence edge was 0.68 eV off (root mean square), where 0.5 was allowed and predicting no change gives 0.70. A change of insulator was 0.69 eV off for electrons, against 0.64, and 0.87 for holes, against 0.92. Without silica, both were about twice as far off as predicting no change. Against internal photoemission, the conduction edges of insulators other than silica lay 0.5 eV too low on silicon, on average, and 0.5 eV too high on germanium. Barriers for holes were 0.7 eV too high on average, and Al₂O₃'s and HfO₂'s on silicon 0.9 to 2.3 eV too high. Nine of the alloy channels weren't compared, SiGe among them. The channel's gap, which the barrier for electrons subtracts, is unchecked, as are the density, the permittivity and the bonds.", "properties": {}}, "known_limit": "Where our DFT code holds a lanthanide's 4f shell in the core, it uses pslibrary's PAW files with an added f projector. That projector was set by agreement with VASP, so a repeat in VASP isn't wholly independent.", "caveats": ["The potential feels no long-range field, and it sets where the ions near the interface end up, and so the interface's dipole. Melting eight pairs again in r²SCAN moved their mean barriers by up to 0.7 eV, and the standard errors leave that out.", "A stack has a gap if r²SCAN gives it over 0.3 eV at its one k-point. The others are averaged in, and the mean is unsound if they are the majority.", "The learned potential treated Dy as Y. DFT has Dy with its 4f shell in the core, so the edges leave out any 4f levels.", "By our own rule, a cell is partly crystallised if its cations' strongest Bragg peak is over half a perfect crystal's. Glassy ones have 0.15 to 0.4 of it, and some lie between.", "The hybrid's gaps of these glasses can miss those of real films by about 2 eV either way. Silica's is 9.9 eV against a measured 8.9 (Afanas'ev and Stesmans, 2000)."], "this_stack": {"electron_barrier_ev": 1.954, "hole_barrier_ev": 1.806, "r2scan_gap_at_one_k_point_ev": 1.765}, "mean_of_all_stacks": {"electron_barrier_ev": 1.962, "hole_barrier_ev": 1.799, "percent_with_a_gap": 100.0}, "partly_crystallised": false, "strongest_bragg_peak_of_the_cations": 0.236, "mean_atom_of_the_channel_faces": {"bonds_to_insulator_anions": 2.312, "bonds_to_insulator_cations": 0.125, "bonds_along_the_face": 0.0, "share_with_under_four_bonds": 0.0}, "largest_force_left_ev_angstrom": 0.074, "quench_ps": 13.8, "structure_from_learned_potential": {"lattice_angstrom": [[11.81, 0.0, 0.0], [0.0, 11.81, 0.0], [0.0, 0.0, 33.34]], "sites_fractional": [["In", 0.0034, 0.0183, 0.4465], ["In", 0.241, 0.2635, 0.4483], ["In", 0.0195, 0.5028, 0.4543], ["In", 0.257, 0.7518, 0.4365], ["In", 0.4702, 0.9763, 0.4409], ["In", 0.7666, 0.2862, 0.4505], ["In", 0.4895, 0.4959, 0.4433], ["In", 0.7669, 0.7852, 0.4431], ["P", 0.1207, 0.3799, 0.3987], ["P", 0.3694, 0.1318, 0.4032], ["P", 0.1192, 0.8826, 0.4005], ["P", 0.3781, 0.6225, 0.3943], ["P", 0.6306, 0.3843, 0.402], ["P", 0.8704, 0.1393, 0.4036], ["P", 0.6219, 0.8782, 0.3969], ["P", 0.883, 0.6313, 0.4051], ["In", 0.9994, 0.2522, 0.355], ["In", 0.2497, 0.0033, 0.3555], ["In", 0.9991, 0.7503, 0.3557], ["In", 0.2468, 0.4978, 0.3532], ["In", 0.5021, 0.2519, 0.3568], ["In", 0.7528, 0.0063, 0.3553], ["In", 0.5034, 0.75, 0.3523], ["In", 0.7579, 0.5108, 0.3567], ["P", 0.125, 0.125, 0.3099], ["P", 0.375, 0.375, 0.3099], ["P", 0.125, 0.625, 0.3099], ["P", 0.375, 0.875, 0.3099], ["P", 0.625, 0.125, 0.3099], ["P", 0.875, 0.375, 0.3099], ["P", 0.625, 0.625, 0.3099], ["P", 0.875, 0.875, 0.3099], ["In", 0.0, 0.0, 0.2657], ["In", 0.25, 0.25, 0.2657], ["In", 0.0, 0.5, 0.2657], ["In", 0.25, 0.75, 0.2657], ["In", 0.5, 0.0, 0.2657], ["In", 0.75, 0.25, 0.2657], ["In", 0.5, 0.5, 0.2657], ["In", 0.75, 0.75, 0.2657], ["P", 0.125, 0.375, 0.2214], ["P", 0.375, 0.125, 0.2214], ["P", 0.125, 0.875, 0.2214], ["P", 0.375, 0.625, 0.2214], ["P", 0.625, 0.375, 0.2214], ["P", 0.875, 0.125, 0.2214], ["P", 0.625, 0.875, 0.2214], ["P", 0.875, 0.625, 0.2214], ["In", 0.0, 0.25, 0.1771], ["In", 0.25, 0.0, 0.1771], ["In", 0.0, 0.75, 0.1771], ["In", 0.25, 0.5, 0.1771], ["In", 0.5, 0.25, 0.1771], ["In", 0.75, 0.0, 0.1771], ["In", 0.5, 0.75, 0.1771], ["In", 0.75, 0.5, 0.1771], ["P", 0.125, 0.125, 0.1328], ["P", 0.375, 0.375, 0.1328], ["P", 0.125, 0.625, 0.1328], ["P", 0.375, 0.875, 0.1328], ["P", 0.625, 0.125, 0.1328], ["P", 0.875, 0.375, 0.1328], ["P", 0.625, 0.625, 0.1328], ["P", 0.875, 0.875, 0.1328], ["In", 0.9985, 0.0011, 0.0905], ["In", 0.2585, 0.2474, 0.0863], ["In", 0.0008, 0.503, 0.0863], ["In", 0.2532, 0.7478, 0.0871], ["In", 0.4967, 0.0027, 0.0855], ["In", 0.7487, 0.2504, 0.0891], ["In", 0.4936, 0.5028, 0.0878], ["In", 0.7543, 0.7484, 0.0873], ["P", 0.1461, 0.3921, 0.0432], ["P", 0.3846, 0.1314, 0.0366], ["P", 0.123, 0.8803, 0.047], ["P", 0.3761, 0.6236, 0.0387], ["P", 0.6228, 0.3757, 0.0457], ["P", 0.8809, 0.1308, 0.0457], ["P", 0.6389, 0.8814, 0.0416], ["P", 0.8744, 0.626, 0.0388], ["In", 0.0125, 0.2646, 0.0077], ["In", 0.2183, 0.0316, 0.0019], ["In", 0.0023, 0.7649, 0.9985], ["In", 0.2449, 0.5121, 0.9837], ["In", 0.5517, 0.2594, 0.9864], ["In", 0.7791, 0.9984, 0.9975], ["In", 0.529, 0.7363, 0.0009], ["In", 0.7398, 0.4953, 0.9964], ["Zn", 0.2342, 0.574, 0.771], ["O", 0.8219, 0.195, 0.7204], ["O", 0.395, 0.3584, 0.4735], ["O", 0.8808, 0.3947, 0.4799], ["Dy", 0.5051, 0.8455, 0.8564], ["Dy", 0.5529, 0.5297, 0.9131], ["O", 0.4906, 0.2308, 0.8331], ["O", 0.0999, 0.8364, 0.5357], ["O", 0.0663, 0.8797, 0.8732], ["O", 0.6672, 0.4666, 0.8599], ["O", 0.9271, 0.372, 0.9033], ["O", 0.7253, 0.2373, 0.8762], ["Dy", 0.2639, 0.4989, 0.881], ["O", 0.3617, 0.8571, 0.5547], ["O", 0.0938, 0.5741, 0.8823], ["O", 0.5574, 0.4532, 0.7722], ["O", 0.1558, 0.378, 0.491], ["O", 0.6201, 0.9844, 0.8227], ["Dy", 0.4316, 0.8138, 0.7532], ["O", 0.8949, 0.9051, 0.7556], ["O", 0.1399, 0.9754, 0.7914], ["Dy", 0.3972, 0.3775, 0.8014], ["O", 0.8197, 0.2742, 0.6176], ["O", 0.6488, 0.3901, 0.9507], ["Dy", 0.4743, 0.0813, 0.793], ["O", 0.93, 0.9604, 0.6511], ["Dy", 0.1796, 0.3648, 0.7089], ["O", 0.3103, 0.5365, 0.8184], ["O", 0.1598, 0.3173, 0.5904], ["O", 0.8107, 0.3461, 0.784], ["Dy", 0.0393, 0.9952, 0.9264], ["Dy", 0.2188, 0.7733, 0.5888], ["O", 0.9616, 0.6237, 0.505], ["O", 0.4416, 0.4035, 0.8823], ["Dy", 0.8443, 0.3958, 0.845], ["O", 0.6114, 0.0317, 0.5712], ["Dy", 0.4874, 0.7154, 0.6369], ["Zn", 0.6632, 0.7338, 0.7109], ["O", 0.6044, 0.6869, 0.8797], ["O", 0.099, 0.0958, 0.5628], ["O", 0.0344, 0.2229, 0.6543], ["O", 0.3775, 0.4177, 0.6585], ["Dy", 0.0617, 0.263, 0.5303], ["O", 0.1028, 0.2389, 0.7503], ["Dy", 0.472, 0.2686, 0.5347], ["O", 0.6179, 0.3825, 0.688], ["Dy", 0.7194, 0.8674, 0.784], ["Dy", 0.2452, 0.9467, 0.8528], ["O", 0.4681, 0.1332, 0.6398], ["O", 0.3575, 0.5793, 0.9368], ["Zn", 0.6248, 0.1568, 0.6129], ["Dy", 0.5104, 0.012, 0.9405], ["Dy", 0.2992, 0.5021, 0.5078], ["O", 0.6437, 0.6375, 0.9654], ["Dy", 0.4813, 0.4932, 0.7086], ["O", 0.2338, 0.3241, 0.856], ["O", 0.7529, 0.6771, 0.7571], ["Zn", 0.8741, 0.5101, 0.5296], ["Zn", 0.9537, 0.0416, 0.5591], ["O", 0.3482, 0.8715, 0.4708], ["Zn", 0.6821, 0.6348, 0.5767], ["Dy", 0.1075, 0.8372, 0.7472], ["O", 0.1784, 0.1034, 0.8863], ["O", 0.6635, 0.2243, 0.5003], ["O", 0.137, 0.9616, 0.7016], ["Dy", 0.9346, 0.6145, 0.7615], ["Dy", 0.2868, 0.7648, 0.9398], ["O", 0.177, 0.6183, 0.4681], ["Zn", 0.0908, 0.9166, 0.6488], ["Zn", 0.1141, 0.6798, 0.5173], ["O", 0.081, 0.7485, 0.6332], ["O", 0.829, 0.9489, 0.5607], ["O", 0.8892, 0.3815, 0.9815], ["Dy", 0.6956, 0.4268, 0.6307], ["Zn", 0.8806, 0.8825, 0.7], ["O", 0.3101, 0.1903, 0.7879], ["O", 0.9077, 0.1197, 0.911], ["O", 0.0102, 0.2804, 0.8306], ["O", 0.3862, 0.9124, 0.8084], ["O", 0.8858, 0.6524, 0.917], ["Dy", 0.8677, 0.1392, 0.6623], ["O", 0.3939, 0.9912, 0.7316], ["Zn", 0.1636, 0.2552, 0.8067], ["Dy", 0.0783, 0.2619, 0.8919], ["O", 0.5809, 0.7649, 0.5765], ["O", 0.3084, 0.6595, 0.6348], ["Dy", 0.7486, 0.0529, 0.8661], ["Dy", 0.9767, 0.6946, 0.8601], ["O", 0.3281, 0.7966, 0.8799], ["Dy", 0.0024, 0.517, 0.9371], ["Dy", 0.7106, 0.8957, 0.6119], ["Dy", 0.2284, 0.9927, 0.5249], ["O", 0.1237, 0.6512, 0.9701], ["O", 0.6048, 0.2928, 0.5832], ["O", 0.523, 0.8959, 0.6423], ["O", 0.8961, 0.8887, 0.9652], ["Dy", 0.7416, 0.7664, 0.9134], ["O", 0.8219, 0.7308, 0.5875], ["O", 0.9516, 0.3863, 0.559], ["O", 0.1018, 0.5281, 0.7397], ["O", 0.3776, 0.4081, 0.5572], ["O", 0.7006, 0.058, 0.6506], ["O", 0.4182, 0.0236, 0.8828], ["O", 0.7145, 0.7532, 0.5015], ["Dy", 0.7162, 0.038, 0.5152], ["O", 0.5644, 0.1583, 0.7425], ["O", 0.8722, 0.9175, 0.4745], ["O", 0.8241, 0.8443, 0.8526], ["O", 0.2133, 0.601, 0.5572], ["O", 0.5617, 0.7515, 0.8001], ["O", 0.1365, 0.1151, 0.4783], ["O", 0.5695, 0.9527, 0.4906], ["O", 0.1913, 0.9183, 0.9547], ["O", 0.4425, 0.8465, 0.9623], ["Dy", 0.8003, 0.2616, 0.9355], ["Dy", 0.1631, 0.644, 0.6828], ["O", 0.2575, 0.7217, 0.7382], ["Dy", 0.3649, 0.2074, 0.8849], ["O", 0.7361, 0.4891, 0.5592], ["O", 0.6454, 0.9299, 0.9076], ["O", 0.6058, 0.5829, 0.6297], ["Dy", 0.7772, 0.3019, 0.551], ["O", 0.4551, 0.6083, 0.4909], ["O", 0.2626, 0.2066, 0.6826], ["O", 0.7639, 0.7916, 0.6699], ["Dy", 0.5486, 0.0283, 0.6933], ["Dy", 0.9272, 0.2059, 0.7745], ["Zn", 0.4062, 0.2647, 0.6594], ["O", 0.3593, 0.1177, 0.547], ["O", 0.8643, 0.5082, 0.6455], ["O", 0.0937, 0.1376, 0.9734], ["O", 0.3272, 0.4334, 0.7415], ["O", 0.8838, 0.1626, 0.5266], ["O", 0.6086, 0.888, 0.733], ["O", 0.9948, 0.7214, 0.707], ["Dy", 0.9005, 0.6854, 0.6442], ["Dy", 0.2321, 0.0891, 0.7353], ["O", 0.1319, 0.4784, 0.6554], ["O", 0.1643, 0.4078, 0.9368], ["O", 0.4505, 0.194, 0.9424], ["Dy", 0.9714, 0.9331, 0.8181], ["Dy", 0.1774, 0.1546, 0.6228], ["Dy", 0.9891, 0.3807, 0.6229], ["Dy", 0.6766, 0.2997, 0.7417], ["Dy", 0.4334, 0.9937, 0.5934], ["Dy", 0.5111, 0.7828, 0.5154], ["O", 0.5062, 0.6797, 0.7046], ["O", 0.2273, 0.961, 0.6137], ["O", 0.8633, 0.5722, 0.8227], ["O", 0.862, 0.0754, 0.8157], ["Dy", 0.273, 0.4703, 0.6065], ["O", 0.023, 0.7409, 0.797], ["Zn", 0.5914, 0.322, 0.8635], ["Dy", 0.655, 0.5911, 0.8096], ["Dy", 0.8848, 0.7898, 0.5294], ["O", 0.673, 0.1229, 0.9674]]}, "structure_after_r2scan": {"lattice_angstrom": [[11.81, 0.0, 0.0], [0.0, 11.81, 0.0], [0.0, 0.0, 33.34]], "sites_fractional": [["In", 0.996, 0.0038, 0.45], ["In", 0.2602, 0.2672, 0.4468], ["In", 0.002, 0.5059, 0.4505], ["In", 0.2516, 0.7397, 0.4394], ["In", 0.4635, 0.9629, 0.4444], ["In", 0.7643, 0.2721, 0.4524], ["In", 0.4948, 0.4918, 0.4445], ["In", 0.7568, 0.7804, 0.4445], ["P", 0.1221, 0.3794, 0.401], ["P", 0.3706, 0.1232, 0.4042], ["P", 0.1166, 0.8739, 0.402], ["P", 0.3794, 0.6188, 0.3959], ["P", 0.6328, 0.378, 0.4028], ["P", 0.8722, 0.131, 0.4048], ["P", 0.6171, 0.8767, 0.3975], ["P", 0.8751, 0.6326, 0.4037], ["In", 0.9996, 0.2505, 0.3565], ["In", 0.2452, 0.9979, 0.3566], ["In", 0.9982, 0.749, 0.3554], ["In", 0.246, 0.4976, 0.354], ["In", 0.5014, 0.2496, 0.3574], ["In", 0.7514, 0.0042, 0.356], ["In", 0.5008, 0.7475, 0.3527], ["In", 0.7544, 0.5057, 0.3564], ["P", 0.125, 0.125, 0.3099], ["P", 0.375, 0.375, 0.3099], ["P", 0.125, 0.625, 0.3099], ["P", 0.375, 0.875, 0.3099], ["P", 0.625, 0.125, 0.3099], ["P", 0.875, 0.375, 0.3099], ["P", 0.625, 0.625, 0.3099], ["P", 0.875, 0.875, 0.3099], ["In", 0.0, 0.0, 0.2657], ["In", 0.25, 0.25, 0.2657], ["In", 0.0, 0.5, 0.2657], ["In", 0.25, 0.75, 0.2657], ["In", 0.5, 0.0, 0.2657], ["In", 0.75, 0.25, 0.2657], ["In", 0.5, 0.5, 0.2657], ["In", 0.75, 0.75, 0.2657], ["P", 0.125, 0.375, 0.2214], ["P", 0.375, 0.125, 0.2214], ["P", 0.125, 0.875, 0.2214], ["P", 0.375, 0.625, 0.2214], ["P", 0.625, 0.375, 0.2214], ["P", 0.875, 0.125, 0.2214], ["P", 0.625, 0.875, 0.2214], ["P", 0.875, 0.625, 0.2214], ["In", 0.0, 0.25, 0.1771], ["In", 0.25, 0.0, 0.1771], ["In", 0.0, 0.75, 0.1771], ["In", 0.25, 0.5, 0.1771], ["In", 0.5, 0.25, 0.1771], ["In", 0.75, 0.0, 0.1771], ["In", 0.5, 0.75, 0.1771], ["In", 0.75, 0.5, 0.1771], ["P", 0.125, 0.125, 0.1328], ["P", 0.375, 0.375, 0.1328], ["P", 0.125, 0.625, 0.1328], ["P", 0.375, 0.875, 0.1328], ["P", 0.625, 0.125, 0.1328], ["P", 0.875, 0.375, 0.1328], ["P", 0.625, 0.625, 0.1328], ["P", 0.875, 0.875, 0.1328], ["In", 0.9973, 0.0003, 0.0894], ["In", 0.2578, 0.2466, 0.0863], ["In", 0.0009, 0.5011, 0.0866], ["In", 0.2536, 0.7484, 0.0869], ["In", 0.502, 0.9978, 0.0836], ["In", 0.7496, 0.2474, 0.0877], ["In", 0.4949, 0.5013, 0.088], ["In", 0.7537, 0.75, 0.086], ["P", 0.1422, 0.3868, 0.0428], ["P", 0.3792, 0.1277, 0.0357], ["P", 0.1222, 0.8785, 0.0458], ["P", 0.3756, 0.621, 0.0389], ["P", 0.6151, 0.3678, 0.0453], ["P", 0.8746, 0.121, 0.0422], ["P", 0.6469, 0.8827, 0.0376], ["P", 0.8722, 0.6192, 0.0397], ["In", 0.0067, 0.2582, 0.0075], ["In", 0.2108, 0.032, 0.9992], ["In", 0.0037, 0.7526, 0.9992], ["In", 0.2467, 0.5056, 0.985], ["In", 0.5366, 0.2463, 0.9864], ["In", 0.7908, 0.9959, 0.9837], ["In", 0.5318, 0.7314, 0.0014], ["In", 0.735, 0.4862, 0.9977], ["Zn", 0.2315, 0.5528, 0.772], ["O", 0.8267, 0.1748, 0.7245], ["O", 0.4097, 0.3518, 0.4736], ["O", 0.8787, 0.3875, 0.4777], ["Dy", 0.5013, 0.8225, 0.8581], ["Dy", 0.5544, 0.5128, 0.9137], ["O", 0.4956, 0.2184, 0.8303], ["O", 0.1023, 0.8102, 0.538], ["O", 0.0652, 0.8614, 0.8731], ["O", 0.6785, 0.4471, 0.8635], ["O", 0.932, 0.3413, 0.9084], ["O", 0.7309, 0.2177, 0.8773], ["Dy", 0.2638, 0.4913, 0.8825], ["O", 0.3662, 0.8283, 0.558], ["O", 0.0836, 0.5408, 0.8815], ["O", 0.5628, 0.44, 0.7753], ["O", 0.1837, 0.3367, 0.4968], ["O", 0.6203, 0.9616, 0.8248], ["Dy", 0.4328, 0.7874, 0.7548], ["O", 0.8885, 0.8827, 0.7569], ["O", 0.1349, 0.9459, 0.7909], ["Dy", 0.4079, 0.3813, 0.807], ["O", 0.8241, 0.248, 0.6203], ["O", 0.6417, 0.3753, 0.9514], ["Dy", 0.4761, 0.0535, 0.7951], ["O", 0.9301, 0.9357, 0.6536], ["Dy", 0.1828, 0.3396, 0.7124], ["O", 0.3096, 0.5339, 0.8203], ["O", 0.1654, 0.2884, 0.5945], ["O", 0.8132, 0.3207, 0.7889], ["Dy", 0.0381, 0.9798, 0.9241], ["Dy", 0.22, 0.7485, 0.5905], ["O", 0.9595, 0.6035, 0.506], ["O", 0.4455, 0.4017, 0.8765], ["Dy", 0.8566, 0.377, 0.8487], ["O", 0.6103, 0.0056, 0.5731], ["Dy", 0.4884, 0.6893, 0.6383], ["Zn", 0.6636, 0.709, 0.7127], ["O", 0.6073, 0.6666, 0.88], ["O", 0.0996, 0.0696, 0.5689], ["O", 0.0359, 0.1984, 0.6584], ["O", 0.3787, 0.3927, 0.6622], ["Dy", 0.074, 0.2316, 0.5335], ["O", 0.1133, 0.2151, 0.7562], ["Dy", 0.4745, 0.2467, 0.5369], ["O", 0.6234, 0.3596, 0.6923], ["Dy", 0.7159, 0.8418, 0.7861], ["Dy", 0.245, 0.9364, 0.8495], ["O", 0.4657, 0.1082, 0.6419], ["O", 0.3575, 0.5683, 0.937], ["Zn", 0.6225, 0.1293, 0.615], ["Dy", 0.5077, 0.9999, 0.9404], ["Dy", 0.3029, 0.4829, 0.5103], ["O", 0.6434, 0.6271, 0.9656], ["Dy", 0.4848, 0.4692, 0.7114], ["O", 0.2401, 0.3141, 0.8574], ["O", 0.7542, 0.6538, 0.7587], ["Zn", 0.8787, 0.4816, 0.53], ["Zn", 0.9531, 0.0197, 0.5622], ["O", 0.3367, 0.8645, 0.4737], ["Zn", 0.6861, 0.6067, 0.5795], ["Dy", 0.1078, 0.809, 0.7474], ["O", 0.1713, 0.0881, 0.8858], ["O", 0.6665, 0.2048, 0.5024], ["O", 0.1377, 0.9401, 0.7036], ["Dy", 0.9342, 0.5898, 0.7626], ["Dy", 0.2847, 0.756, 0.9408], ["O", 0.1757, 0.5994, 0.4694], ["Zn", 0.0912, 0.8904, 0.6508], ["Zn", 0.113, 0.6526, 0.52], ["O", 0.0818, 0.7229, 0.6352], ["O", 0.8277, 0.9259, 0.5627], ["O", 0.8821, 0.3775, 0.9827], ["Dy", 0.6978, 0.399, 0.634], ["Zn", 0.8793, 0.8536, 0.7016], ["O", 0.2976, 0.1173, 0.8061], ["O", 0.8632, 0.0709, 0.927], ["O", 0.0151, 0.2613, 0.8355], ["O", 0.3884, 0.8824, 0.8091], ["O", 0.8832, 0.6277, 0.9171], ["Dy", 0.8687, 0.1136, 0.6661], ["O", 0.3941, 0.967, 0.7345], ["Zn", 0.1668, 0.2214, 0.8136], ["Dy", 0.0962, 0.2571, 0.898], ["O", 0.587, 0.7394, 0.5791], ["O", 0.3088, 0.6326, 0.6362], ["Dy", 0.7464, 0.0317, 0.8692], ["Dy", 0.9757, 0.6726, 0.8611], ["O", 0.3232, 0.7835, 0.8807], ["Dy", 0.9993, 0.4996, 0.9398], ["Dy", 0.7101, 0.8714, 0.6138], ["Dy", 0.226, 0.9675, 0.5261], ["O", 0.1226, 0.64, 0.9692], ["O", 0.6073, 0.2673, 0.5859], ["O", 0.5231, 0.8705, 0.6438], ["O", 0.9035, 0.8617, 0.9621], ["Dy", 0.7422, 0.7467, 0.915], ["O", 0.8253, 0.7061, 0.5884], ["O", 0.9572, 0.3574, 0.5597], ["O", 0.1012, 0.5034, 0.7408], ["O", 0.3831, 0.3882, 0.5592], ["O", 0.701, 0.0334, 0.6533], ["O", 0.4222, 0.0051, 0.8808], ["O", 0.7129, 0.7361, 0.5027], ["Dy", 0.7172, 0.0168, 0.5171], ["O", 0.5642, 0.1335, 0.7438], ["O", 0.8622, 0.9045, 0.4767], ["O", 0.8209, 0.8171, 0.8527], ["O", 0.2117, 0.574, 0.5599], ["O", 0.5634, 0.7284, 0.8018], ["O", 0.122, 0.0767, 0.4856], ["O", 0.5686, 0.9322, 0.4919], ["O", 0.1871, 0.9114, 0.9541], ["O", 0.4399, 0.8357, 0.962], ["Dy", 0.7876, 0.2493, 0.9384], ["Dy", 0.1636, 0.6172, 0.6832], ["O", 0.2577, 0.6967, 0.7379], ["Dy", 0.3678, 0.1851, 0.8793], ["O", 0.7422, 0.4622, 0.5614], ["O", 0.6459, 0.9112, 0.9109], ["O", 0.6074, 0.5548, 0.6314], ["Dy", 0.7813, 0.2757, 0.5544], ["O", 0.4549, 0.5969, 0.4932], ["O", 0.2653, 0.1803, 0.6881], ["O", 0.7632, 0.7642, 0.6706], ["Dy", 0.5465, 0.0025, 0.695], ["Dy", 0.9326, 0.1848, 0.7794], ["Zn", 0.4066, 0.2385, 0.6641], ["O", 0.3613, 0.0943, 0.5479], ["O", 0.8666, 0.4813, 0.647], ["O", 0.0888, 0.1406, 0.9675], ["O", 0.3306, 0.4075, 0.7459], ["O", 0.8859, 0.1378, 0.528], ["O", 0.6063, 0.8625, 0.7344], ["O", 0.9919, 0.6972, 0.7083], ["Dy", 0.9008, 0.6593, 0.6453], ["Dy", 0.2301, 0.0596, 0.7407], ["O", 0.1337, 0.4505, 0.6577], ["O", 0.1688, 0.399, 0.9387], ["O", 0.4422, 0.182, 0.9387], ["Dy", 0.9677, 0.9054, 0.8181], ["Dy", 0.1794, 0.1269, 0.628], ["Dy", 0.9924, 0.353, 0.6247], ["Dy", 0.6791, 0.2732, 0.7459], ["Dy", 0.4303, 0.9696, 0.5955], ["Dy", 0.5156, 0.7634, 0.519], ["O", 0.5072, 0.6538, 0.7053], ["O", 0.2312, 0.9339, 0.6168], ["O", 0.8651, 0.5519, 0.8241], ["O", 0.8703, 0.0561, 0.8218], ["Dy", 0.2758, 0.4437, 0.6091], ["O", 0.0215, 0.7163, 0.7974], ["Zn", 0.6004, 0.3049, 0.8613], ["Dy", 0.6637, 0.572, 0.8131], ["Dy", 0.8825, 0.7685, 0.5305], ["O", 0.655, 0.1152, 0.9672]]}, "definitions": "The barrier for holes is the channel's valence edge less the insulator's, and that for electrons is the insulator's conduction edge less the channel's. By our own rule, the glass's valence edge passes over one filled level for every 20 anions, which in oxides usually puts it 0.2 to 0.7 eV under the highest, and with nitrogen can put it further. Its conduction edge passes over up to as many empty levels that are spread over fewer than ten atoms.", "run_times": ["r²SCAN and HSE06 on the channel's crystal in our DFT code (8 atoms): 28 s on 16 vCPUs (AMD EPYC).", "melt, quench and vibrations of the glass with PET-MAD, 6 runs (108 atoms): 1,653 to 3,353 s each on 4 vCPUs (AMD EPYC).", "r²SCAN relaxation of the glass in our DFT code, 6 runs (108 atoms): 165 to 461 s each on 16 vCPUs (AMD EPYC, Intel Xeon).", "levels of the glass in our DFT code, once with HSE06 and twice with dielectric-dependent PBE0, 6 runs (108 atoms): 249 to 679 s each on 16 vCPUs (AMD EPYC, Intel Xeon).", "melt and quench of the insulator on the channel with PET-MAD, 10 runs (244 atoms): 631 to 1,243 s each on 16 vCPUs (AMD EPYC, Intel Xeon).", "r²SCAN relaxation of the stack in our DFT code, 10 runs (244 atoms): 230 to 444 s each on 16 vCPUs (AMD EPYC, Intel Xeon)."]}